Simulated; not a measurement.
{"formula": "AgPO3", "space_group": "Pnma", "property": "band gap under pressure", "method": {"name": "r²SCAN, from cells of slightly less and more volume with the shape and atoms relaxed, at 0 K", "program": "dft", "known_error": "In our tests of r²SCAN on nine mostly stiff crystals without moments, the gap's dE/d ln V was on average 1.0 eV from the measured one and its dE/dP 7 meV per GPa, though a soft crystal's error per GPa can be many times that."}, "notes": ["The remaining notes are on the crystal's structure and ground state.", "r²SCAN puts Cu's and Ag's filled d levels too high, so such a compound's gap is typically 0.8 to 1.5 eV too narrow, and can close."], "caution": "The crystal's structure or ground state is in some doubt; see the notes after the results.", "values": {"gap_slope_with_pressure_meV_per_GPa": -122, "gap_slope_with_log_volume_eV": 1.48, "least_direct_gap_slope_with_log_volume_eV": 1.48, "hydrostatic_bulk_modulus_GPa": 12.1}, "structure": {"cell": {"a": 4.459, "b": 11.452, "c": 5.431}, "sites": [["Ag", "4a", 0, 0, 0], ["P", "4c", 0.2673, 0.25, 0.0752], ["O", "4c", 0.421, 0.25, 0.3442], ["O", "8d", 0.3346, 0.1368, 0.9508]], "relaxed_in": "r²SCAN", "starting_structure": "a calculated one from the Alexandria database"}, "ground_state": {"method": "r²SCAN", "program": "dft", "energy_above_hull_meV_per_atom": 60, "band_gap_eV": 2.4, "magnetic_order": "none"}, "notes_on_the_results": {"notes": ["With 2% less and more volume (steps of 0.02 in ln V), and the shape and atoms relaxed, the pressure changes by +0.26 and −0.22 GPa, which is a bulk modulus of 12.1 GPa. Each 1% of volume changes a by 0.11%, b by 0.49% and c by 0.41%.", "The r²SCAN gap changes by −29 meV when squeezed and by +30 meV when stretched, so dE/d ln V is 1.48 eV and dE/dP is −122.4 meV per GPa.", "The gap stays direct, so the least direct gap has nearly the same slope.", "The remaining notes are on the crystal's structure and ground state.", "The crystal's relaxation moved far from the starting structure.", "The crystal lies 60 meV per atom above another structure of this formula, a measured one (COD 2229539) in space group P2_1/c."]}, "run_times": {"this_property": ["r²SCAN relaxation in a fixed cell, 6 runs (20 atoms, 168 k-points): from 6 s (2 steps) to 44 s (6 steps) on 16 vCPUs, summing to 2.8 min.", "r²SCAN single point with band energies (20 atoms, 40 k-points, bands at 36 k-points): 6 s on 16 vCPUs (Intel Xeon).", "r²SCAN single point with band energies, 2 runs (20 atoms, 40 k-points, bands at 22 k-points): 21 s each on 4 vCPUs (Intel Xeon).", "Together these used 49 vCPU-minutes."]}}